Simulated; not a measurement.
{"formula": "MnPdTeO6", "space_group": "P-31c", "property": "surface energy and band edges", "of": {"face": "(1 0 -1 2)", "termination": "2 O, with 2 O at 0.34 Å and PdTe at 0.67 Å beneath it as cut"}, "method": {"name": "r²SCAN+U (U = 1.7 eV on Mn) on a slab, with HSE06 for the band edges that are marked so", "program": "dft", "known_error": "Magnets with a gap are untested, and on ten faces of other crystals ionisation energies were on average 0.8 eV too low in r²SCAN and 0.4 eV off in HSE06, and up to 1.7 and 1.1 too low. No slab in those tests had a U."}, "notes": ["The slab was started in the crystal's magnetic order, and no other was tried at the face.", "The band edges are the crystal's own, and leave out the face's states in the gap.", "The moments are sizes, for each element's outermost atoms, however deep those lie. Each is within a sphere whose radius is about 0.4 of its atom's shortest bond, so a change in that bond at the face changes the value by that alone.", "The cut breaks 6.1 Mn–O (2.20 Å), 3.0 Pd–O (2.00 Å) and 3.0 Te–O (1.94 Å) bonds per nm², for the two new faces together.", "With a U, the d or f electrons at a face may have several states, and no other was sought.", "The slab is bare and stoichiometric. A learned potential (PET-OMat) chose its cut and starting positions, from which r²SCAN+U relaxed it, with its middle held. A reconstruction may have been missed.", "The values leave out spin–orbit coupling.", "The remaining notes are on the crystal's structure and ground state.", "In our tests on oxides of divalent Mn or Ni, the gap in r²SCAN with a U was mostly too narrow, by up to 1.8 eV.", "r²SCAN+U can choose the wrong magnetic order, or give one to a crystal that really has none."], "caution": "The crystal's structure or ground state is in some doubt; see the notes after the results.", "values": {"surface_energy_J_per_m2": 1.08, "ionisation_energy_eV": 7.0, "electron_affinity_eV": 5.46, "ionisation_energy_hse06_eV": 7.55, "electron_affinity_hse06_eV": 5.09, "gap_at_face_eV": 0.78, "filled_surface_states_above_valence_top_eV": 0.44, "empty_surface_states_below_conduction_bottom_eV": 0.32, "tensile_surface_stress_averaged_over_directions_N_per_m": 1.9, "outer_atoms_move_out_from_slab_middle_A": {"O": -0.01}, "moment_within_spheres_of_topmost_atoms_μB": {"Mn": {"least": 3.39, "greatest": 4.18}}, "their_moment_within_spheres_in_the_crystal_μB": {"Mn": 4.26}}, "structure": {"cell": {"a": 5.121, "c": 9.242}, "sites": [["Mn", "2b", 0, 0, 0], ["Pd", "2c", "1/3", "2/3", 0.25], ["Te", "2d", "2/3", "1/3", 0.25], ["O", "12i", 0.0089, 0.3587, 0.6347]], "relaxed_in": "r²SCAN+U (U = 1.7 eV on Mn)", "starting_structure": "a calculated one from the Alexandria database", "slab": {"atoms": 216, "thickness_A": 19.2, "surface_cell": {"a": 10.24, "b": 13.8, "gamma": 68.2}}}, "ground_state": {"method": "r²SCAN+U", "program": "dft", "energy_above_hull_meV_per_atom": 0, "magnetic_order": "antiferromagnetic"}, "notes_on_the_results": {"notes": ["The remaining notes are on the crystal's structure and ground state.", "A non-collinear magnetic order, of which none was calculated, is likely to be lower."]}, "run_times": {"this_property": ["The learned potential PET-OMat, first guess at the structure, which DFT may not use (72 atoms): 13 s on 4 vCPUs (AMD EPYC).", "The learned potential PET-OMat, screening and relaxations of candidate slabs, 6 runs: from 9 s (at most 96 atoms) to 5.7 min (at most 200 atoms, 1 face) on 16 vCPUs, summing to 14 min.", "r²SCAN+U relaxation in a fixed cell, 6 runs (spin-polarised, cell with vacuum): from 6.1 min (216 atoms, 4 k-points, 2 steps) to 15 min (216 atoms, 9 k-points, 9 steps) on 16 vCPUs (Intel Xeon), summing to 53 min.", "r²SCAN+U single point, 12 runs (spin-polarised): from 60 s (72 atoms, 36 k-points) to 13 min (216 atoms, 9 k-points, cell with vacuum) on 16 vCPUs (Intel Xeon), summing to 53 min.", "r²SCAN+U single point with band energies, 4 runs (spin-polarised): from 78 s (72 atoms, 8 k-points, bands at 1 k-point) to 19 min (216 atoms, 9 k-points, bands at 14 k-points, cell with vacuum) on 16 vCPUs (Intel Xeon), summing to 51 min.", "HSE06 single point with band energies (72 atoms, 6 k-points, bands at 3 k-points, spin-polarised): 2.2 min on 32 vCPUs (AMD EPYC).", "HSE06 single point, 3 runs (144 atoms, 4 k-points, spin-polarised, cell with vacuum): 20 to 40 min each on 16 vCPUs (Intel Xeon), summing to 87 min.", "Together these used 70 vCPU-hours.", "These runs were for 3 cuts of its faces together."]}}